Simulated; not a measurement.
{"material": "In(101) on MoC(10−10) (tungsten carbide structure)", "family": "metal films on conducting carbides and nitrides", "design": {"metal": "In(101)", "substrate": "MoC(10-10)"}, "interface": "In(101) on MoC(10−10) (tungsten carbide structure)", "metal_structure": "body-centred tetragonal", "model": "A clean film on a clean face, at 0 K. It is strained to a common cell with at least six of its atoms to a layer, and never to a smaller one or a multiple of that, even where the two lattices match, so it usually meets the face at many different sites. The work of adhesion is the work to part them, or twice the metal's surface energy if that is less. The contact angle follows from it by the Young–Dupré equation.", "method": "r²SCAN+rVV10 with PAW at 450 eV, in the DFT code. The learned potential PET-MAD searched for the face's reconstruction and the film's placing, and DFT relaxed the lowest that it found, with the ceramic's lower half held and the film's outer layers rigid. There is no dipole correction. Each material's crystal and surface energy, and an insulator's band edges, were calculated once beforehand, and aren't among this design's timed runs.", "check_against_measurements": {"summary": "The work of adhesion was compared with published wetting, mostly read at second hand (Samsonov 1980, Xiao 1996, Nicholas 1998, Frage 2002, and others). Nearly all is of liquid drops, whose works were divided by 0.78, the median ratio of the liquids' measured tensions to the calculated surface energies. Only six pairs on these crystals were scored, too few for a verdict. Changes between Ag, Cu, Co and Ni on TiN were 0.89 J/m² off, against 1.68 for predicting none. The one change of substrate was 2.7 J/m² off, against a single doubtful angle for Co on ZrN, so the least change is supported only for a change of metal. On TiN and TiC, Ag, Cu, Co and Sn came out 0.5 to 1.2 J/m² too high. Pairs that reacted in the laboratory or were disputed were left out, though some are allowed here, such as Co on TiC. The angle was not scored, and the height is unchecked. Those six are all on the rock salt structure. Two that were found later, Cu on Mo₂C and Ag on Ti₂SnC, were missed by 0.1 and 0.2 J/m². The second was calculated to wet fully, so its value is just twice silver's surface energy. The other structures are unchecked, as are films of Sb, Bi and compounds.", "properties": {"work of adhesion": {"bar": "missed, with an error in a change of 1.30 J/m² where at most 0.45 was allowed, on 4 independent changes where 8 were needed", "least_change_taken_as_resolved": "1.5 J/m²"}}}, "work_of_adhesion_J_per_m2": 1.03, "work_to_part_J_per_m2": 2.08, "work_to_part_before_sides_relax_J_per_m2": 2.29, "work_to_part_by_PET_MAD_J_per_m2": 1.44, "given_back_as_sides_relax_J_per_m2": {"film": 0.06, "ceramic": 0.14}, "contact_angle_degrees": 0, "metal_surface_energy_J_per_m2": 0.52, "ceramic_surface_energy_mean_of_both_faces_J_per_m2": 3.73, "first_layer_above_highest_ceramic_atom_angstrom": 2.14, "first_layer_to_nearest_ceramic_atom": {"In–Mo": {"least_angstrom": 3.09, "mean_angstrom": 3.29, "film_atoms": 7, "film_atoms_near_the_least": 6, "near_means_within_angstrom": 0.35}, "In–C": {"least_angstrom": 2.26, "mean_angstrom": 2.31, "film_atoms": 7, "film_atoms_near_the_least": 7, "near_means_within_angstrom": 0.35}}, "in_the_top_angstrom_of_a_cell_of_the_bare_face": "1 C and 1 Mo", "area_angstrom2": 65.4, "film_principal_strains": [-0.0035, -0.0124], "angle_as_laid_between_film_shortest_in_plane_bond_and_face_shortest_repeat_degrees": 0.0, "k_mesh": [5, 2, 1], "crystals": ["MoC is indexed in P-6m2, with a = 2.906 Å, c = 2.815 Å, as DFT relaxed it. It started from the Materials Project's entry mp-2305, which PET-MAD relaxed first."], "structure_relaxed_by_PET_MAD": {"cell_angstrom": [[-5.812, 0.0, 0.0], [2.906, -11.26, 0.0], [0.0, 0.0, 29.835]], "elements": ["Mo", "Mo", "Mo", "Mo", "Mo", "Mo", "Mo", "Mo", "C", "C", "C", "C", "C", "C", "C", "C", "Mo", "Mo", "Mo", "Mo", "Mo", "Mo", "Mo", "Mo", "C", "C", "C", "C", "C", "C", "C", "C", "Mo", "Mo", "Mo", "Mo", "Mo", "Mo", "Mo", "Mo", "C", "C", "C", "C", "C", "C", "C", "C", "Mo", "Mo", "Mo", "Mo", "Mo", "Mo", "Mo", "Mo", "C", "C", "C", "C", "C", "C", "C", "C", "In", "In", "In", "In", "In", "In", "In", "In", "In", "In", "In", "In", "In", "In", "In", "In", "In", "In", "In", "In", "In", "In", "In", "In", "In", "In", "In", "In"], "positions_angstrom": [[-1.448, -7.036, 5.885], [1.458, -7.036, 5.885], [-1.448, -4.221, 5.885], [-4.354, -4.221, 5.885], [-1.448, -1.406, 5.885], [-4.354, -1.406, 5.885], [1.458, -9.851, 5.885], [-1.448, -9.851, 5.885], [-2.902, -5.629, 5.5], [0.004, -5.629, 5.5], [-2.902, -2.814, 5.5], [0.004, -2.814, 5.5], [0.004, -11.258, 5.5], [-2.902, -11.258, 5.5], [0.004, -8.444, 5.5], [-2.902, -8.444, 5.5], [0.0, -8.445, 8.004], [-2.906, -8.445, 8.004], [0.0, -5.63, 8.004], [-2.906, -5.63, 8.004], [0.0, -2.815, 8.004], [-2.906, -2.815, 8.004], [-5.812, -0.0, 8.004], [-2.906, -0.0, 8.004], [-1.453, -7.037, 8.832], [1.453, -7.037, 8.832], [-1.453, -4.222, 8.832], [-4.359, -4.222, 8.832], [-1.453, -1.408, 8.832], [-4.359, -1.408, 8.832], [1.453, -9.852, 8.832], [-1.453, -9.852, 8.832], [-1.456, -8.444, 10.509], [1.45, -8.444, 10.504], [-1.456, -5.631, 10.51], [1.45, -5.631, 10.505], [-1.456, -2.816, 10.507], [-4.362, -2.816, 10.504], [-1.456, -0.0, 10.504], [-4.362, 0.0, 10.506], [-2.909, -7.042, 11.345], [-0.003, -7.042, 11.347], [-2.909, -4.228, 11.343], [-0.004, -4.229, 11.345], [-2.909, -1.412, 11.341], [-0.003, -1.413, 11.341], [-0.004, -9.856, 11.344], [-2.908, -9.856, 11.342], [0.0, -8.448, 13.028], [-2.913, -8.45, 13.027], [0.0, -5.634, 13.03], [-2.913, -5.632, 13.028], [-0.003, -2.819, 13.023], [-2.91, -2.816, 13.023], [2.902, -11.266, 13.022], [-0.003, -11.262, 13.023], [-1.463, -7.045, 13.787], [1.449, -7.044, 13.759], [-1.463, -4.225, 13.777], [-4.364, -4.226, 13.754], [-1.46, -1.414, 13.752], [-4.367, -1.414, 13.753], [1.448, -9.862, 13.752], [-1.462, -9.863, 13.775], [-4.402, -13.613, 15.843], [-7.308, -11.759, 15.852], [-4.384, -16.768, 15.796], [-1.507, -15.056, 15.974], [-4.383, -19.855, 15.796], [-1.51, -18.307, 16.026], [-4.412, -10.307, 15.969], [-2.087, -11.886, 18.863], [-5.021, -10.297, 18.946], [-2.115, -15.094, 18.951], [-4.991, -13.503, 18.853], [-2.146, -18.327, 18.988], [-5.028, -16.717, 18.816], [0.783, -19.932, 18.815], [-4.229, -11.882, 21.636], [-7.135, -10.273, 21.636], [-4.229, -15.099, 21.636], [-1.323, -13.49, 21.636], [-4.229, -18.316, 21.636], [-1.323, -16.707, 21.636], [-1.323, -19.924, 21.636], [-3.072, -13.49, 24.335], [-5.978, -11.882, 24.335], [-3.072, -16.707, 24.335], [-5.978, -15.099, 24.335], [-3.072, -19.924, 24.335], [-0.166, -18.316, 24.335], [-3.072, -10.273, 24.335]]}, "structure_relaxed_by_DFT": {"cell_angstrom": [[-5.812, 0.0, 0.0], [2.906, -11.26, 0.0], [0.0, 0.0, 29.835]], "elements": ["Mo", "Mo", "Mo", "Mo", "Mo", "Mo", "Mo", "Mo", "C", "C", "C", "C", "C", "C", "C", "C", "Mo", "Mo", "Mo", "Mo", "Mo", "Mo", "Mo", "Mo", "C", "C", "C", "C", "C", "C", "C", "C", "Mo", "Mo", "Mo", "Mo", "Mo", "Mo", "Mo", "Mo", "C", "C", "C", "C", "C", "C", "C", "C", "Mo", "Mo", "Mo", "Mo", "Mo", "Mo", "Mo", "Mo", "C", "C", "C", "C", "C", "C", "C", "C", "In", "In", "In", "In", "In", "In", "In", "In", "In", "In", "In", "In", "In", "In", "In", "In", "In", "In", "In", "In", "In", "In", "In", "In", "In", "In", "In", "In"], "positions_angstrom": [[-1.448, -7.036, 5.885], [1.458, -7.036, 5.885], [-1.448, -4.221, 5.885], [-4.354, -4.221, 5.885], [-1.448, -1.406, 5.885], [-4.354, -1.406, 5.885], [1.458, -9.851, 5.885], [-1.448, -9.851, 5.885], [-2.902, -5.629, 5.5], [0.004, -5.629, 5.5], [-2.902, -2.814, 5.5], [0.004, -2.814, 5.5], [0.004, -11.258, 5.5], [-2.902, -11.258, 5.5], [0.004, -8.444, 5.5], [-2.902, -8.444, 5.5], [0.0, -8.445, 8.004], [-2.906, -8.445, 8.004], [0.0, -5.63, 8.004], [-2.906, -5.63, 8.004], [0.0, -2.815, 8.004], [-2.906, -2.815, 8.004], [-5.812, -0.0, 8.004], [-2.906, -0.0, 8.004], [-1.453, -7.037, 8.832], [1.453, -7.037, 8.832], [-1.453, -4.222, 8.832], [-4.359, -4.222, 8.832], [-1.453, -1.408, 8.832], [-4.359, -1.408, 8.832], [1.453, -9.852, 8.832], [-1.453, -9.852, 8.832], [-1.458, -8.445, 10.527], [1.448, -8.445, 10.525], [-1.458, -5.631, 10.527], [1.448, -5.631, 10.525], [-1.458, -2.816, 10.523], [-4.363, -2.816, 10.523], [-1.458, 0.0, 10.522], [-4.363, -0.001, 10.523], [-2.909, -7.038, 11.36], [-0.007, -7.037, 11.364], [-2.909, -4.225, 11.356], [-0.006, -4.224, 11.359], [-2.911, -1.408, 11.353], [-0.005, -1.408, 11.353], [-0.006, -9.85, 11.358], [-2.91, -9.851, 11.355], [0.001, -8.446, 13.039], [-2.916, -8.448, 13.034], [0.002, -5.629, 13.04], [-2.916, -5.632, 13.035], [-0.002, -2.815, 13.028], [-2.913, -2.816, 13.028], [2.899, -11.261, 13.026], [-0.003, -11.261, 13.029], [-1.467, -7.04, 13.771], [1.447, -7.037, 13.739], [-1.465, -4.239, 13.737], [-4.366, -4.209, 13.728], [-1.463, -1.428, 13.711], [-4.368, -1.389, 13.711], [1.445, -9.866, 13.728], [-1.465, -9.839, 13.734], [-4.437, -13.42, 15.903], [-7.361, -11.936, 15.908], [-4.455, -16.696, 15.803], [-1.614, -15.174, 15.977], [-4.453, -19.918, 15.804], [-1.613, -18.305, 15.991], [-4.475, -10.174, 15.978], [-2.052, -11.867, 18.917], [-4.962, -10.304, 18.973], [-2.046, -15.093, 18.98], [-4.968, -13.52, 18.9], [-2.034, -18.328, 18.986], [-4.934, -16.719, 18.852], [0.882, -19.918, 18.854], [-4.146, -11.881, 21.664], [-7.052, -10.273, 21.664], [-4.146, -15.098, 21.664], [-1.24, -13.49, 21.664], [-4.146, -18.315, 21.664], [-1.24, -16.707, 21.664], [-1.24, -19.924, 21.664], [-2.989, -13.49, 24.363], [-5.895, -11.881, 24.363], [-2.989, -16.707, 24.363], [-5.895, -15.098, 24.363], [-2.989, -19.924, 24.363], [-0.083, -18.315, 24.363], [-2.989, -10.273, 24.363]]}, "work_of_adhesion_is_capped": "The calculated work to part is larger than the metal's own work of cohesion, so the work of adhesion is the latter. The work to part is the interface's, and a margin of under about 0.1 J/m² doesn't settle which would break first.", "notes_on_the_results": {"warnings": ["Relaxed from where they part, the two sides would give 2.13 J/m². The work to part is less, since a side lies lower when it's relaxed as it was first made."]}, "run_times": ["search of a film's placings with PET-MAD (92 atoms): 85 s on 16 vCPUs (AMD EPYC).", "r²SCAN+rVV10 relaxation of a slab, 5 runs (28 to 92 atoms): 32 to 160 s each on 16 vCPUs (AMD EPYC, Intel Xeon)."]}